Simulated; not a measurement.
{"formula": "As2S3", "space_group": "P2_1/c", "property": "the gap in a hybrid whose exact exchange follows the crystal's screening at every distance", "method": {"name": "a range-separated dielectric-dependent hybrid, starting from the crystal as relaxed in r²SCAN+rVV10", "program": "dft", "run_in": "DD-RSH-CAM with spin–orbit coupling", "in_general": "DD-RSH-CAM (Chen et al., 2018, Phys. Rev. Materials 2, 073803) has full exact exchange at short range, and at long range a share 1/ε∞, by r²SCAN. Elements beyond Ni bring spin–orbit coupling, except beside some lanthanides. Zero-point motion is omitted. On 37 semiconductors without O or Cu, at measured cells, its mean error was 0.16 eV, and plain HSE06's 0.22. Many oxides' gaps are 0.5 to 1 eV too wide. The DFT code gives the permittivity, the screening and the levels. Our own scripts fit the range, and find the band edges, taking levels between the k-mesh's points from a like hybrid of shorter range."}, "caution": "Some of these results are doubtful; see the notes after them.", "values": {"band_gap_by_DD-RSH-CAM_in_eV": 3.02, "excess_of_the_least_direct_gap_over_the_band_gap_by_DD-RSH-CAM_in_eV": 0.19, "electronic_permittivity_by_r²SCAN": 6.9, "inverse_range_of_the_screening_in_Å⁻¹": 1.23}, "structure": {"cell": {"a": 4.28, "b": 9.634, "c": 12.196, "beta": 110.06}, "sites": [["As", "4e", 0.0988, 0.3074, 0.2342], ["As", "4e", 0.3759, 0.179, 0.0129], ["S", "4e", 0.0572, 0.706, 0.1224], ["S", "4e", 0.1669, 0.1027, 0.1516], ["S", "4e", 0.3868, 0.6222, 0.9006]], "relaxed_in": "r²SCAN+rVV10", "starting_structure": "a measured one from the Crystallography Open Database"}, "notes_on_the_results": {"notes": ["The DFT code calculated the crystal as relaxed in r²SCAN+rVV10, with no atom moved, and made its orbitals self-consistent in the dielectric-dependent hybrid DD-RSH-CAM. Here its share of exact exchange falls from 100% at short range to 14.5% at long range, and the rest is PBE's. The share is half way down when two electrons are 0.39 Å apart.", "The share at long range is the inverse of the electronic permittivity, which by perturbation theory in r²SCAN is 6.90, the mean of the principal values 5.31, 6.83 and 8.55. One share is a rough description of screening that differs so much by direction.", "The inverse range, μ = 1.23 Å⁻¹, is fitted to the screening, as calculated at 1982 wavevectors in the random-phase approximation on r²SCAN's bands.", "Band gap in DD-RSH-CAM, with spin–orbit coupling: 3.02 eV, indirect, from the zone-boundary point k = (0.5, 0, 0) to a point near k = (0.07, 0.29, −0.31). The least direct gap is 3.21 eV, at Γ. Without the coupling the band gap is 3.03 eV. The change that the coupling makes was found on a coarser k-mesh. Here k is in the reciprocal axes of the conventional cell."]}, "run_times": {"this_calculation": ["r²SCAN DFPT permittivity and Born charges with their ground state (20 atoms, 45 k-points, 720-point k-mesh for the field's response in a reduced basis): 12 min on 16 vCPUs (Intel Xeon).", "RPA@r²SCAN dielectric matrix at one q-point with its ground state (20 atoms, 2 k-points, 1,970 empty bands, 150 eV screening cutoff): 5.4 min on 16 vCPUs (Intel Xeon).", "DD-RSH-CAM single point, 2 runs (20 atoms): 46 s (8 k-points) and 4.2 min (24 k-points) on 16 vCPUs (AMD EPYC).", "DD-RSH-CAM's screened stand-in single point with band energies, 2 runs (20 atoms, bands at 5 k-points): 2.4 min (8 k-points) and 5.2 min (24 k-points) on 16 vCPUs (Intel Xeon).", "r²SCAN+SOC single point with band energies (20 atoms, 12 k-points, with a search for the band edges over many further k-points): 21 min on 16 vCPUs (AMD EPYC).", "DD-RSH-CAM+SOC single point (20 atoms, 8 k-points): 10 min on 16 vCPUs (AMD EPYC).", "DD-RSH-CAM's screened stand-in+SOC single point with band energies (20 atoms, 8 k-points, bands at 3 k-points): 9.4 min on 32 vCPUs (AMD EPYC).", "Together these used 22 vCPU-hours."]}}